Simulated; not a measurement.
{"formula": "SrO", "space_group": "Fm-3m", "property": "point defect", "of": {"defect": "interstitial O"}, "method": {"name": "DD-RSH-CAM supercell at one k-point, with the atoms held where r²SCAN left them after a search in PBEsol, and corrected for its size", "program": "VASP 6.6.1, with our DFT code for the band gap and the permittivities, and pydefect 0.10.1 for the correction", "known_error": "This sort of defect wasn't checked systematically, but donors' levels deeper than 0.1 eV were 0.4 eV from measured ones on average, and anion vacancies' 0.2 eV."}, "notes": ["Charges from +2 to −2 were calculated, in a supercell of 54 atoms whose images lie 10.9 Å apart. There, at one mean-value k-point, away from Γ, VASP relaxed twelve defect structures with PBEsol, and then, with r²SCAN, the best at each charge that the defect held. A relaxation stops, often at its first step in the second functional, once it is predicted to gain under 4 meV more in the first or 8 meV in the second, and that gain is counted. One that runs out of steps may have up to 50 meV left. The size correction (after Kumagai and Oba) uses a static permittivity of 17.0.", "Only the nearest neighbours are listed, so longer bonds may be left out.", "In our tests on nine oxides of Zn, Cd or main-group metals, DD-RSH-CAM's gap was always wider than the measured one, by 0.7 eV on average. So this gap may be too wide, and levels may lie nearer one edge or both than is given.", "The remaining notes are on the crystal's structure and ground state.", "The gap in r²SCAN is typically 20 to 30% too narrow, by our tests."], "caution": "Some of these results are doubtful; see the notes after them.", "values": {"host_band_gap_eV": 6.39, "stable_charges": [0, -2], "transition_levels": [{"charges": "0/-2", "above_valence_band_eV": 4.32, "below_conduction_band_eV": 2.07}]}, "structure": {"cell": {"a": 5.16}, "sites": [["Sr", "4a", 0, 0, 0], ["O", "4b", 0.5, 0.5, 0.5]], "relaxed_in": "r²SCAN", "starting_structure": "a measured one from the Crystallography Open Database"}, "ground_state": {"method": "r²SCAN", "program": "our DFT code", "energy_above_hull_meV_per_atom": 0, "magnetic_order": "none"}, "notes_on_the_results": {"notes": ["VASP then ran DD-RSH-CAM on three of the defect's structures and on the perfect cell, with the atoms held. Those are the states that were stable in r²SCAN or might become so, and the hybrid hasn't tested any other charge. The valence-band top is the perfect cell's highest level, moved by r²SCAN's step from its k-point to the true top, and the gap of 6.4 eV is DD-RSH-CAM's by our DFT code. DD-RSH-CAM's share of exact exchange falls from 100% at short range to 28% at long range, which is the inverse of the crystal's electronic permittivity, and is half way between at 0.3 Å.", "As the Fermi level rises through the gap, the defect's charge goes from 0 to −2. (0/−2) lies 4.32 eV above the valence-band top and 2.07 eV below the conduction-band bottom. It takes more than one electron at once (negative U), and there the charge −1 lies 0.37 eV higher. No positive state was found to be stable in the gap.", "Counting from the valence-band top, the study from r²SCAN's energies, in HSE06's gap of 4.8 eV, has (0/−2) at 3.12 eV. That puts (0/−2) 1.68 eV below HSE06's conduction-band bottom.", "At a charge of −2, it has 4 Sr at 2.22 Å and 4 O at 2.65 Å. At a charge of 0, it has 1 O at 1.44 Å, and one O atom has moved 0.7 Å away from it.", "At a charge of 0, DD-RSH-CAM leaves a force of 1.7 eV/Å, net of any in the perfect cell, on an atom, so that state might gain up to some tenths of an eV by relaxing.", "The remaining notes are on the crystal's structure and ground state.", "Learned potentials relaxed some other structures of this formula and put them higher, and DFT didn't calculate them, so one may still be lower."]}, "run_times": {"this_property": ["Our DFT code, r²SCAN DFPT permittivity and Born charges with their ground state (2 atoms, 7×7×7 k-mesh, 7×7×7 k-mesh for the density and further k-points of its own for the field's response): 2 s on 4 vCPUs (AMD EPYC).", "Our DFT code, RPA@r²SCAN dielectric matrix at one q-point with its ground state (2 atoms, 16 k-points, 308 empty bands, 150 eV screening cutoff): 1 s on 4 vCPUs (AMD EPYC).", "Our DFT code, DD-RSH-CAM single point (2 atoms, 5×5×5 k-mesh): 3 s on 16 vCPUs (AMD EPYC).", "Our DFT code, DD-RSH-CAM's screened stand-in single point with band energies (2 atoms, 5×5×5 k-mesh, bands at 2 k-points): 4 s on 16 vCPUs (AMD EPYC).", "Our DFT code, r²SCAN single point (2 atoms, 7×7×7 k-mesh): 2 s on 4 vCPUs (AMD EPYC).", "Our DFT code, HSE06 single point with band energies (2 atoms, 5×5×5 k-mesh, bands at 2 k-points): 4 s on 16 vCPUs (AMD EPYC).", "Our DFT code, r²SCAN single point with band energies (2 atoms, 8×8×8 k-mesh, bands at 4 k-points): 2 s on 4 vCPUs (AMD EPYC).", "Our DFT code, r²SCAN DFPT Γ-point phonons, permittivity and Born charges with their ground state (2 atoms, 7×7×7 k-mesh, 7×7×7 k-mesh for the density and further k-points of its own for the field's response): 7 s on 4 vCPUs (AMD EPYC).", "pydefect, finite-size charge corrections, 12 runs: 2 to 3 s each on 4 vCPUs, summing to 27 s.", "Its runs, timed or not, include those on the perfect crystal, and the semilocal search for the defect's structures."]}}